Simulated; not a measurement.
{"formula": "Ti2VPt5", "space_group": "Ibam", "property": "electric field gradients and quadrupole couplings", "method": {"name": "r²SCAN", "program": "dft", "known_error": "These runs use the DFT code's usual PAW data, as the ground state did."}, "notes": ["The gradients are for atoms at rest. Vzz is the tensor's principal value of largest size. A coupling is the size of eQVzz/h, for the isotope's tabulated quadrupole moment Q (Stone, IAEA, INDC(NDS)-0833, 2021). A site's number counts its element's sites in the structure's order.", "Spin–orbit coupling is left out, which can move the gradients at and beside Pt. In our tests it moved some heavy elements' by next to nothing, and Bi's in Bi₂Se₃ by over half.", "The gradients are those of the magnetic state, whose order, uneven filling of the orbitals or slight distortion can give a site a gradient or an asymmetry that the structure's symmetry forbids. Where it makes a site's atoms differ, the largest is given. An NQR line leaves out the hyperfine field of that order, which would split it.", "The remaining notes are on the crystal's structure and ground state.", "r²SCAN can give a metal moments that are too large, or that the real one lacks, and can choose the wrong order."], "caution": "Some of these results are doubtful; see the notes after them.", "values": {"sites": {"Ti": {"Vzz_1e21_V_per_m2": -0.98, "asymmetry": 0.63, "isotope": "49Ti", "quadrupole_coupling_size_MHz": 5.82, "highest_NQR_line_MHz": 1.2}, "V": {"Vzz_1e21_V_per_m2": -1.62, "asymmetry": 0.14, "isotope": "51V", "quadrupole_coupling_size_MHz": 2.04, "highest_NQR_line_MHz": 0.435}, "Pt1": {"Vzz_1e21_V_per_m2": -1.01, "asymmetry": 0.4, "Vzz_axis": "along b (towards a neighbouring Pt)"}, "Pt2": {"Vzz_1e21_V_per_m2": 5.29, "asymmetry": 0.28, "Vzz_axis": "at 61° to its shortest bond (to Ti)"}, "Pt3": {"Vzz_1e21_V_per_m2": 9.68, "asymmetry": 0.31, "Vzz_axis": "at 50° to its shortest bond (to V)"}}}, "structure": {"cell": {"a": 5.479, "b": 11.023, "c": 8.006}, "sites": [["Ti", "8j", 0.2196, 0.3603, 0], ["V", "4a", 0, 0, 0.25], ["Pt", "4b", 0.5, 0, 0.25], ["Pt", "8g", 0, 0.2461, 0.25], ["Pt", "8j", 0.216, 0.1066, 0]], "relaxed_in": "r²SCAN", "starting_structure": "a calculated one, made by putting other elements into a structure from the Materials Project or the Crystallography Open Database and relaxing it with the learned potential PET-OMat"}, "ground_state": {"method": "r²SCAN", "program": "dft", "energy_above_hull_meV_per_atom": 27, "magnetic_order": "antiferromagnetic"}, "notes_on_the_results": {"notes": ["At Pt1, a coarser mesh of k-points changes the gradient by 14%.", "By Löwdin's projections in the DFT code, Pt1's d orbitals hold 8.96 electrons, and dxy + dx²−y² − (dxz + dyz)/2 − dz² is −0.03, with z along the axis of Vzz; Pt2's d orbitals hold 8.93 electrons, and dxy + dx²−y² − (dxz + dyz)/2 − dz² is −0.03, with z along the axis of Vzz; Pt3's d orbitals hold 8.93 electrons, and dxy + dx²−y² − (dxz + dyz)/2 − dz² is −0.03, with z along the axis of Vzz. These counts move charge from anions to cations, so they compare only between sites with like neighbours, and to about 0.03 electron. A positive imbalance makes Vzz more positive, but uneven p orbitals, which aren't counted, often outweigh it.", "The gradient at Pt1, Pt2 and Pt3 is what is left of large parts that cancel.", "At Ti and V, a coarser mesh of k-points may change the gradient by up to a quarter, or by 0.04 × 10²¹ V/m² where it is small.", "We haven't compared a gradient at Pt1, Pt2 and Pt3 with measurement, so the known error doesn't cover it."]}, "run_times": {"this_property": ["r²SCAN single point with electric field gradients (32 atoms, 210 k-points, spin-polarised): 3.6 min on 16 vCPUs (Intel Xeon).", "r²SCAN single point with electric field gradients on a coarser k-mesh as a check (32 atoms, 108 k-points, spin-polarised): 1.8 min on 16 vCPUs (Intel Xeon).", "r²SCAN single point (32 atoms, 180 k-points, spin-polarised): 5.4 min on 16 vCPUs (AMD EPYC).", "Together these used 2.9 vCPU-hours."]}}